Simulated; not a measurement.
{"formula": "Y5Cu4Zn", "space_group": "P4/mmm", "property": "optical response and colour of a metal", "method": {"name": "r²SCAN", "program": "dft", "known_error": "In our tests on 21 metals, its reflectance near 633 nm missed the measured one by 4 percentage points in the median, but by 19 to 28 in copper, TiN and AuAl₂, and in an earlier test by 38 in VN."}, "notes": ["The spectrum is that of independent particles, without local fields or spin–orbit coupling. The free electrons' damping isn't calculated, but taken as 0.1 eV. The transitions between bands are smeared by 0.1 eV, and their lifetimes, which would smooth peaks and dips, are left out.", "A reflectance is a flat surface's at normal incidence, and the colour is that of its mirror reflection in daylight. They and ε are means over polarisations. The film is free-standing and has that mean ε, and the sunlight is AM1.5G. The sphere is far smaller than the wavelength, and a value for a range is a mean over photon energy. The dip is the lowest clear local minimum from 390 to 750 nm, and its place is only rough.", "r²SCAN puts the filled d bands of Cu too high, so any transitions from them begin too low, in a true metal by some tenths of an eV.", "The lowest plasmon is taken as the first energy at which ε₁ rises through zero with an ε₂ under 2, or under 5 if that zero is sharp. The strongest peak of energy loss can lie far higher. Over 8 eV ε₁ often grazes zero, so the plasmon can be many eV wide, and another zero could have counted. Its energy hasn't been tested against measurement."], "structure": {"cell": {"a": 3.479, "c": 17.455}, "sites": [["Y", "1a", 0, 0, 0], ["Y", "2g", 0, 0, 0.198], ["Y", "2g", 0, 0, 0.3951], ["Cu", "2h", 0.5, 0.5, 0.0983], ["Cu", "2h", 0.5, 0.5, 0.2979], ["Zn", "1d", 0.5, 0.5, 0.5]], "relaxed_in": "r²SCAN", "starting_structure": "a calculated one from the Alexandria database"}, "values": {"unscreened_plasma_energy_of_free_electrons_eV": 4.55, "least_unscreened_plasma_energy_over_polarisations_eV": 4.18, "polarisation_of_plasmon_and_onset": "across c", "lowest_plasmon_eV": 12.14, "interband_onset_eV": null, "reflectance_percent": {"450 nm": 37, "550 nm": 40, "633 nm": 44, "650 nm": 46}, "permittivity_at_633_nm": {"ε1": -1.7, "ε2": 7.8}, "dip_in_reflectance": {"wavelength_nm": 420, "reflectance_percent": 33}, "interband_ε2": {"0.5 eV": 58, "0.75 eV": 54, "1 eV": 30, "1.25 eV": 16, "1.5 eV": 9.0, "2 eV": 7.8, "3 eV": 7.6, "5 eV": 7.9}, "plasmonic_quality_−ε1/ε2_at_633_nm": 0.22, "colour_CIELAB": {"L*": 70, "a*": 0, "b*": 5, "C*": 5}, "sunlight_absorbed_by_an_opaque_piece_percent": 41, "daylight_through_a_10_nm_film_percent": 44, "width_of_hyperbolic_range_eV": 0.0, "absorption_of_a_small_sphere_in_water_um2_per_um3": {"400 to 700 nm": 26, "700 to 1350 nm": 7.8}, "mean_interband_ε2_from_800_to_2500_nm": 32}, "ground_state": {"method": "r²SCAN", "program": "dft", "energy_above_hull_meV_per_atom": 18, "magnetic_order": "none"}, "notes_on_the_results": {"notes": ["The free electrons' plasma energy is 4.55 eV (4.7 across c and 4.2 along c). The plasmon is given for light polarised across c, where the crystal conducts best. That polarisation's ε₁ first rises through zero at 2.14 eV, but with an ε₂ of 8.8 that is too damped to count as a plasmon. The lowest zero that is sharp, or has little loss, is the plasmon at 12.14 eV.", "Up to 8 eV, the mean ε₂ of the transitions between bands has a local peak of 11 at 4.1 eV. For light polarised across c, the ε₂ of the transitions between bands is already over 1 at 0.3 eV, the lowest energy that is looked at, so no onset is given. A clear window, in which it stays under 1 just above the plasmon, is looked for only where the plasmon lies under 5 eV.", "At 633 nm, depending on the polarisation, it reflects 43% across c and 46% along c, a contrast of 3 points.", "The absorption of a small sphere of it in water has no strong, clear peak between 0.5 and 5 eV, but rises to 68 μm² per μm³ by 5 eV. The sphere's plasmon needs ε₁ near −3.5 and a small ε₂.", "From 2.14 eV to 2.45 eV, ε₁ is negative for one polarisation and positive for another, and that is the widest of several such stretches. But to count as hyperbolic it has to be larger in size than ε₂ in both, and no such range is 0.05 eV wide. Within that stretch it comes nearest at 2.20 eV, where ε is 0.27 + 9.1i across c and −0.26 + 8.5i along c."]}, "run_times": {"this_property": ["r²SCAN single point with independent-particle optics (10 atoms, 324 k-points, 162-point k-mesh for the optics, 161 bands, k·p interpolation between the k-points): 1.8 min on 4 vCPUs (AMD EPYC)."]}}